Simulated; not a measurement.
{"formula": "SbAs3Te6", "space_group": "P2_1/m", "property": "surface energy and band edges", "of": {"face": "(1 0 -2)", "termination": "Te, with SbTe at 0.40 Å beneath it as cut"}, "method": {"name": "r²SCAN+rVV10 on a slab, with HSE06 for the band edges that are marked so", "program": "dft", "known_error": "In our tests on ten faces, ionisation energies were on average 0.4 eV off in HSE06 and 0.8 in r²SCAN, and up to 1.1 and 1.7 too low (MgO), and seven faces' affinities 0.3 and 0.4 eV off on average, and up to 0.9 and 1.2; the surface energy is untested."}, "notes": ["Layers, chains or molecules can stay where the learned potential left them, with forces under the limit, so the outer atoms' moves are unsure.", "The cut breaks only long contacts, 2.0 Sb–Te (3.41 Å) per nm², for the two new faces together.", "The slab is bare and stoichiometric. A learned potential (PET-OMat) chose its cut and starting positions, from which r²SCAN+rVV10 relaxed it, with its middle held. A reconstruction may have been missed.", "The values leave out spin–orbit coupling.", "The remaining notes are on the crystal's structure and ground state.", "Without spin–orbit coupling, a narrow gap in r²SCAN+rVV10 of a compound of Sb, Te, Hg or Tl can be too wide as well as too narrow."], "caution": "The crystal's structure or ground state is in some doubt; see the notes after the results.", "values": {"surface_energy_J_per_m2": 0.19, "ionisation_energy_eV": 4.75, "electron_affinity_eV": 4.32, "ionisation_energy_hse06_eV": 4.85, "electron_affinity_hse06_eV": 4.19, "gap_at_face_eV": 0.43, "tensile_surface_stress_averaged_over_directions_N_per_m": 0.2, "outer_atoms_move_out_from_slab_middle_A": {"Te": 0.03}}, "structure": {"cell": {"a": 12.136, "b": 4.08, "c": 13.205, "beta": 106.78}, "sites": [["Sb", "2e", 0.1647, 0.25, 0.4679], ["As", "2e", 0.363, 0.25, 0.9466], ["As", "2e", 0.583, 0.25, 0.6301], ["As", "2e", 0.9167, 0.25, 0.1557], ["Te", "2e", -0.0016, 0.25, 0.6368], ["Te", "2e", 0.1361, 0.25, 0.9863], ["Te", "2e", 0.2552, 0.25, 0.2878], ["Te", "2e", 0.5699, 0.25, 0.8961], ["Te", "2e", 0.612, 0.25, 0.4407], ["Te", "2e", 0.7276, 0.25, 0.214]], "relaxed_in": "r²SCAN+rVV10", "starting_structure": "a calculated one from the Alexandria database", "slab": {"atoms": 60, "thickness_A": 19.1, "surface_cell": {"a": 4.08, "b": 24.05, "gamma": 90.0}}}, "ground_state": {"method": "r²SCAN+rVV10", "program": "dft", "energy_above_hull_meV_per_atom": 31, "magnetic_order": "none"}, "notes_on_the_results": {"notes": ["The remaining notes are on the crystal's structure and ground state.", "The ground state's band edges weren't searched for again with spin–orbit coupling, so its gap with that may be too wide."]}, "run_times": {"this_property": ["The learned potential PET-OMat, first guess at the structure, which DFT may not use (20 atoms): 11 s on 4 vCPUs (Intel Xeon).", "The learned potential PET-OMat, screening and relaxations of candidate slabs, 3 runs (at most 128 atoms): from 92 s (1 face) to 5.8 min (13 faces) on 16 vCPUs, summing to 11 min.", "r²SCAN+rVV10 relaxation in a fixed cell (40 atoms, 6 k-points, cell with vacuum, 10 steps): 6.3 min on 4 vCPUs (Intel Xeon Platinum 8488C).", "r²SCAN+rVV10 single point, 4 runs: from 21 s (20 atoms, 63 k-points) to 70 s (40 atoms, 14 k-points, cell with vacuum) on 4 vCPUs, summing to 3.5 min.", "r²SCAN+rVV10 relaxation in a fixed cell, 5 runs (cell with vacuum): from 37 s (20 atoms, 12 k-points, 7 steps) to 4.2 min (100 atoms, 6 k-points, 6 steps) on 16 vCPUs (AMD EPYC), summing to 11 min.", "r²SCAN+rVV10 single point, 9 runs (cell with vacuum): from 16 s (20 atoms, 21 k-points) to 2.5 min (100 atoms, 7 k-points) on 16 vCPUs (AMD EPYC), summing to 9.7 min.", "r²SCAN+rVV10 single point (20 atoms, 8 k-points, cell with vacuum): 26 s on 4 vCPUs (AMD EPYC).", "r²SCAN+rVV10 single point with band energies, 4 runs: from 11 s (20 atoms, 36 k-points, bands at 1 k-point) to 7.7 min (100 atoms, 7 k-points, bands at 15 k-points, cell with vacuum) on 16 vCPUs (AMD EPYC), summing to 12 min.", "HSE06 single point with band energies (20 atoms, 30 k-points, bands at 8 k-points): 70 s on 32 vCPUs (AMD EPYC).", "HSE06 single point, 3 runs (cell with vacuum): from 76 s (20 atoms, 8 k-points) to 7.7 min (60 atoms, 4 k-points) on 16 vCPUs (AMD EPYC), summing to 12 min.", "Together these used 16 vCPU-hours.", "These runs were for 3 cuts of its faces together."]}}